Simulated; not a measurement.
{"molecule": "CH3CF2CH3", "what": "The cross section and rate for the ionisation of 2,2-difluoropropane by electrons, with its polarisability, in the gas", "formula": "C3H6F2", "smiles": "CC(F)(F)C", "about": "Each species is calculated as one molecule in vacuum, in its lowest form found. Molecules are chosen to fill series, and some have never been made.", "series": ["The ions of fluoropropanes, in the gas"], "method": {"structure": "The lowest form found of the neutral, a singlet, from starts that the learned potential OrbMol-v2 proposed. It was relaxed in ωB97X-D3(BJ), in PySCF.", "cross_section": "The binary-encounter-Bethe (BEB) model of Kim and Rudd (Phys. Rev. A 50, 3954), a formula with no fitted constant, on the binding and kinetic energies of Hartree–Fock orbitals from PySCF 2.15.1. Those are in def2-TZVP. The level with the largest share (95%) of the orbital that ωB97X-D3(BJ)'s ion lacks is moved to ωB97M-V's vertical ionisation energy, as is any that lies above that, and the others keep Hartree–Fock's energies, which are often too deep. The rates depend strongly on those levels, so they're rougher than the peak. It's the total over all the ions that a collision gives, but leaves out excitation followed by autoionisation. Orbitals of like energies are listed together.", "on_G₀W₀'s_levels": "The same sum, on ωB97X-D3(BJ)'s orbitals in that basis, with their binding energies from PySCF's G₀W₀ (density-fitted, by analytic continuation), and with no level moved. Each estimates a band of the photoelectron spectrum, without spin–orbit coupling, though beyond about 20 eV a real band often breaks up into satellites. Levels that DFT puts deeper than 40 eV only keep DFT's energies, and are marked so. A level's make-up is Löwdin's, in the free atoms' orbitals.", "dipole_and_polarisability": "ωB97M-V without its VV10 term, in PySCF, with all electrons in x2c-TZVPPall and diffuse functions. The polarisability is the electronic part alone, from the dipole in small static fields."}, "checks_against_measurements": ["On 13 measured peak cross sections of main-group molecules (etchants, CO2 and halides of Si, Ga, Ge and Sn), BEB on Hartree–Fock's levels is off by a mean of 1.54 Å² (20.6%), and it misses the limits that were set beforehand (20% in values, 50% in their differences, and 85% of those with the right sign). Its mean signed error is -9.8%, and its largest is 3.71 Å². Its differences between related molecules are 38% off, and 10 of the 11 that are clearly not zero have the right sign. On those 13, BEB on G₀W₀'s levels is off by 22.7%, and misses the limits too. On 7 more (alcohols, oxides of nitrogen and C2H2), which are too few to judge, the two are off by 12.5% and 20.6%, or 16.1% and 19.5% with a rough value for SiMe4.", "The rates, and the cross sections away from the peak, aren't checked.", "On 240 measured photoelectron bands up to 20 eV, of 50 small closed-shell molecules with no metal (matched in order), G₀W₀ is off by a mean of 0.24 eV (1.6%) and at most 1.0 eV, which passes the limit of 3% that was set beforehand. On 58 measured first bands of closed shells, many with heavy atoms, G₀W₀ is off by a mean of 0.15 eV (1.3%) and at most 0.5 eV, which passes the limit of 3% that was set beforehand. Radicals' aren't checked.", "On 16 measured polarisabilities (of hydrides, halides, three metallocenes and OsO4), ωB97M-V is off by a mean of 0.31 Å³ (3.6%), which passes the limit of 6% that was set beforehand, as do its trends. Its mean signed error is -2.2%, and its largest is 0.93 Å³. Its differences between related molecules are 11% off, and 23 of the 23 that are clearly not zero have the right sign."], "vertical_ionisation_energy_eV": {"ωB97M-V": 12.0, "PBE0-D3(BJ)": 11.81, "r²SCAN-D4": 11.51, "B2GP-PLYP-D3(BJ)": 12.1, "CCSD(T)": 12.31}, "Hartree–Fock_orbitals_[binding_eV,kinetic_eV,electrons]": [[13.6, 52.1, 2, "moved to the ionisation energy"], [15.1, 35.4, 4], [15.1, 46.3, 2], [15.6, 39.3, 2], [16.8, 48.4, 2], [16.8, 85.6, 2], [17.9, 81.0, 2], [19.6, 61.4, 4], [20.4, 70.7, 2], [23.1, 62.7, 2], [26.6, 36.4, 2], [29.3, 46.1, 2], [43.0, 105.5, 2], [44.7, 94.9, 2], [307.3, 436.0, 6], [715.4, 1013.4, 4]], "BEB_cross_section_Å²": {"12 eV": 0.000253, "15 eV": 0.194, "20 eV": 1.51, "30 eV": 4.36, "50 eV": 7.35, "70 eV": 8.41, "100 eV": 8.71, "200 eV": 7.52, "500 eV": 4.72, "1000 eV": 2.94}, "its_peak": {"eV": 96, "Å²": 8.72}, "BEB_rate_coefficient_for_Maxwellian_electrons_m³_per_s": {"kT = 2 eV": {"value": 4.2e-17, "with_the_methods'_highest_and_lowest_ionisation_energies": [3.8e-17, 5e-17]}, "kT = 3 eV": {"value": 5.6e-16, "with_the_methods'_highest_and_lowest_ionisation_energies": [5.3e-16, 6.2e-16]}, "kT = 5 eV": {"value": 5.6e-15, "with_the_methods'_highest_and_lowest_ionisation_energies": [5.5e-15, 5.9e-15]}, "kT = 10 eV": {"value": 4.1e-14, "with_the_methods'_highest_and_lowest_ionisation_energies": [4.1e-14, 4.2e-14]}}, "on_G₀W₀'s_levels": {"G₀W₀_levels_[binding_eV,kinetic_eV,electrons,make-up]": [[12.5, 64.6, 2, "46% C 2p, 43% F 2p"], [14.2, 35.8, 2, "52% C 2p, 36% H 1s"], [14.2, 58.3, 4, "44% F 2p, 33% C 2p"], [14.2, 82.1, 2, "81% F 2p"], [15.4, 47.7, 4, "40% C 2p, 34% F 2p"], [15.7, 60.8, 2, "58% F 2p, 28% C 2p"], [17.6, 51.0, 4, "41% C 2p, 39% F 2p"], [18.6, 69.8, 2, "65% F 2p, 22% C 2p"], [20.9, 65.0, 2, "44% F 2p"], [23.7, 37.0, 2, "46% C 2s, 29% H 1s"], [25.8, 47.2, 2, "53% C 2s"], [37.1, 106.0, 2, "84% F 2s"], [38.7, 93.3, 2, "72% F 2s"], [281.1, 435.5, 6, "99% C 1s", "DFT's"], [673.6, 1012.8, 4, "100% F 1s", "DFT's"]], "BEB_cross_section_Å²": {"15 eV": 0.258, "20 eV": 1.95, "30 eV": 5.15, "50 eV": 8.36, "70 eV": 9.46, "100 eV": 9.73, "200 eV": 8.35, "500 eV": 5.21, "1000 eV": 3.24}, "its_peak": {"eV": 94, "Å²": 9.74}, "BEB_rate_coefficient_for_Maxwellian_electrons_m³_per_s": {"kT = 2 eV": 4.9e-17, "kT = 3 eV": 6.9e-16, "kT = 5 eV": 6.8e-15, "kT = 10 eV": 4.9e-14}, "agreement": "Its first level, at 12.45 eV, is 4% above ωB97M-V's vertical ionisation energy. Its peak is 12% above that on Hartree–Fock's levels, and its rate at kT = 3 eV is 22% above theirs."}, "in_ωB97M-V": {"dipole_moment_D": 2.42, "mean_polarisability_Å³": 6.15}, "atoms_in_ωB97X-D3(BJ)_Å": "C 0.000 0.000 0.000; C 1.200 -0.154 -0.905; F 1.345 -1.487 -1.222; F 0.939 0.484 -2.097; C 2.511 0.359 -0.358; H -0.881 -0.403 -0.500; H 0.167 -0.543 0.931; H -0.162 1.055 0.223; H 3.296 0.195 -1.097; H 2.431 1.426 -0.146; H 2.762 -0.173 0.561", "run_times": ["ωB97X-D3(BJ) relaxations of a neutral species, with its vibrations, and its single points in four functionals and with spin–orbit coupling, and its ions at that structure, its Hartree–Fock orbitals and its dipole in small fields, in PySCF (11 atoms): 557 s on 4 vCPUs (AMD EPYC).", "ωB97X-D3(BJ) single points of a neutral and its cation, with the neutral's Hartree–Fock orbitals and G0W0 levels, in PySCF (11 atoms): 27 s on 4 vCPUs (AMD EPYC)."]}